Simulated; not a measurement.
{"material": "amorphous Si₀.₆Ti₀.₄O₂ on 4H-SiC", "family": "amorphous insulators on GaN and silicon carbide", "design": {"channel": "4H-SiC", "host": "Si", "guest": "Ti", "share": 0.4, "nitrogen": 0}, "what": "one periodic stack of amorphous Si₀.₆Ti₀.₄O₂ and 4H-SiC(0001), with two interfaces", "formula": "Ti14C120H24O82Si141", "method": "Quenched from the melt with the learned potential PET-MAD, and partly relaxed in r²SCAN with the channel's inner planes held. The barriers use this stack's line-up, HSE06 edges for the channel, and dielectric-dependent PBE0 edges for the vibrating glass. The channel is two mirrored halves, whose backs are capped with hydrogen and face each other across a gap.", "check_against_measurements": {"summary": "Barriers for holes were compared with 18 photoemission values from three groups, mostly of simple oxides on GaN. A change of insulator within one group's values was 0.63 eV off, against 1.03 eV for predicting no change, but among the metal oxides alone it was hardly better than predicting no change. Barriers for electrons failed the same check (1.6 eV off, no better than no change), and oxynitrides, the interface's own dipole and the other properties are unchecked.", "properties": {"barrier for holes": {"bar": "missed, with an error in a change of 0.63 eV, where 0.5 was allowed and predicting no change gives 1.03", "least_change_taken_as_resolved": "0.65 eV"}}, "failed": {"barrier for electrons": "an error in a change of 1.63 eV, against a bar of 0.50 and 1.60 for predicting no change"}}, "known_limit": "Against 12 measured cases on GaN and SiC, ten of this method's conduction edges were within about 0.8 eV, as often high as low. MgO's was about 3 eV too low, and that of an oxide of Al and Ti 1.5 eV too high. So a change in the barrier for electrons between insulators was no better than predicting none.", "caveats": ["By our own rule, a cell is partly crystallised if its cations' strongest Bragg peak is over half a perfect crystal's. Glassy ones have 0.15 to 0.4 of it, and some lie between.", "The hybrid's gaps of these glasses can miss those of real films by about 2 eV either way. Silica's is 9.9 eV against a measured 8.9 (Afanas'ev and Stesmans, 2000), and MgO's barriers on GaN are 2.3 eV for holes and 0.1 for electrons, against a measured 1.2 and 2.8 (Supardan and colleagues, 2019)."], "against_photoemission": "This very pair wasn't compared. In the check's SiO₂ on 4H-SiC, the insulator's conduction edge over the channel's valence edge is 0.13 eV above one group's measured value, and the barrier for holes is 0.88 eV above one group's measured value. This design may miss by another amount.", "quench_ps": 13.8, "partly_crystallised": false, "strongest_bragg_peak_of_the_cations": 0.216, "barriers_ev": {"electrons": 1.077, "holes": 2.852}, "r2scan_gap_at_one_k_point_ev": 2.316, "largest_force_left_ev_angstrom": 0.039, "structure_from_learned_potential": {"lattice_angstrom": [[9.228, 5.328, 0.0], [-9.228, 5.328, 0.0], [0.0, 0.0, 46.558]], "sites_fractional": [["Si", 0.0053, 0.4969, 0.5899], ["Si", 0.1602, 0.8319, 0.588], ["Si", 0.9929, 0.0015, 0.5873], ["Si", 0.1613, 0.3301, 0.5879], ["Si", 0.3326, 0.6738, 0.5887], ["Si", 0.3316, 0.1684, 0.5881], ["Si", 0.494, 0.5079, 0.5919], ["Si", 0.6646, 0.8407, 0.5883], ["Si", 0.4973, 0.0026, 0.5871], ["Si", 0.6636, 0.335, 0.5889], ["Si", 0.8351, 0.6739, 0.5898], ["Si", 0.832, 0.1699, 0.5868], ["C", 0.1647, 0.6677, 0.5752], ["C", 0.3297, 1.0, 0.575], ["C", 0.1651, 0.1655, 0.5749], ["C", 0.3296, 0.5033, 0.5762], ["C", 0.498, 0.8372, 0.5743], ["C", 0.4981, 0.3404, 0.5763], ["C", 0.6644, 0.6696, 0.5772], ["C", 0.8293, 0.0026, 0.5733], ["C", 0.6636, 0.1692, 0.5746], ["C", 0.8349, 0.5023, 0.5778], ["C", 0.9975, 0.8362, 0.5743], ["C", 0.9982, 0.3328, 0.5736], ["Si", 0.1662, 0.6664, 0.5347], ["Si", 0.3324, 0.9997, 0.5343], ["Si", 0.1664, 0.1662, 0.5344], ["Si", 0.333, 0.5007, 0.5351], ["Si", 0.4997, 0.8342, 0.5341], ["Si", 0.4997, 0.3356, 0.5351], ["Si", 0.6661, 0.6667, 0.5355], ["Si", 0.8326, 0.0002, 0.5338], ["Si", 0.6661, 0.167, 0.5342], ["Si", 0.8339, 0.5004, 0.5356], ["Si", 0.9994, 0.8337, 0.5343], ["Si", 0.9998, 0.3334, 0.534], ["C", 0.1667, 0.5, 0.5211], ["C", 0.3333, 0.8333, 0.5211], ["C", 0.1667, 1.0, 0.5211], ["C", 0.3333, 0.3333, 0.5211], ["C", 0.5, 0.6667, 0.5211], ["C", 0.5, 0.1667, 0.5211], ["C", 0.6667, 0.5, 0.5211], ["C", 0.8333, 0.8333, 0.5211], ["C", 0.6667, 1.0, 0.5211], ["C", 0.8333, 0.3333, 0.5211], ["C", 0.0, 0.6667, 0.5211], ["C", 0.0, 0.1667, 0.5211], ["Si", 0.1667, 0.5, 0.4804], ["Si", 0.3333, 0.8333, 0.4804], ["Si", 0.1667, 1.0, 0.4804], ["Si", 0.3333, 0.3333, 0.4804], ["Si", 0.5, 0.6667, 0.4804], ["Si", 0.5, 0.1667, 0.4804], ["Si", 0.6667, 0.5, 0.4804], ["Si", 0.8333, 0.8333, 0.4804], ["Si", 0.6667, 1.0, 0.4804], ["Si", 0.8333, 0.3333, 0.4804], ["Si", 0.0, 0.6667, 0.4804], ["Si", 0.0, 0.1667, 0.4804], ["C", 0.1667, 0.6667, 0.4669], ["C", 0.3333, 0.0, 0.4669], ["C", 0.1667, 0.1667, 0.4669], ["C", 0.3333, 0.5, 0.4669], ["C", 0.5, 0.8333, 0.4669], ["C", 0.5, 0.3333, 0.4669], ["C", 0.6667, 0.6667, 0.4669], ["C", 0.8333, 0.0, 0.4669], ["C", 0.6667, 0.1667, 0.4669], ["C", 0.8333, 0.5, 0.4669], ["C", 0.0, 0.8333, 0.4669], ["C", 0.0, 0.3333, 0.4669], ["Si", 0.1667, 0.6667, 0.4264], ["Si", 0.3333, 0.0, 0.4264], ["Si", 0.1667, 0.1667, 0.4264], ["Si", 0.3333, 0.5, 0.4264], ["Si", 0.5, 0.8333, 0.4264], ["Si", 0.5, 0.3333, 0.4264], ["Si", 0.6667, 0.6667, 0.4264], ["Si", 0.8333, 0.0, 0.4264], ["Si", 0.6667, 0.1667, 0.4264], ["Si", 0.8333, 0.5, 0.4264], ["Si", 0.0, 0.8333, 0.4264], ["Si", 0.0, 0.3333, 0.4264], ["C", 1.0, 0.5, 0.413], ["C", 0.1667, 0.8333, 0.413], ["C", 0.0, 0.0, 0.413], ["C", 0.1667, 0.3333, 0.413], ["C", 0.3333, 0.6667, 0.413], ["C", 0.3333, 0.1667, 0.413], ["C", 0.5, 0.5, 0.413], ["C", 0.6667, 0.8333, 0.413], ["C", 0.5, 1.0, 0.413], ["C", 0.6667, 0.3333, 0.413], ["C", 0.8333, 0.6667, 0.413], ["C", 0.8333, 0.1667, 0.413], ["Si", 1.0, 0.5, 0.3723], ["Si", 0.1667, 0.8333, 0.3723], ["Si", 0.0, 0.0, 0.3723], ["Si", 0.1667, 0.3333, 0.3723], ["Si", 0.3333, 0.6667, 0.3723], ["Si", 0.3333, 0.1667, 0.3723], ["Si", 0.5, 0.5, 0.3723], ["Si", 0.6667, 0.8333, 0.3723], ["Si", 0.5, 1.0, 0.3723], ["Si", 0.6667, 0.3333, 0.3723], ["Si", 0.8333, 0.6667, 0.3723], ["Si", 0.8333, 0.1667, 0.3723], ["C", 0.1667, 0.6667, 0.3587], ["C", 0.3333, 0.0, 0.3587], ["C", 0.1667, 0.1667, 0.3587], ["C", 0.3333, 0.5, 0.3587], ["C", 0.5, 0.8333, 0.3587], ["C", 0.5, 0.3333, 0.3587], ["C", 0.6667, 0.6667, 0.3587], ["C", 0.8333, 0.0, 0.3587], ["C", 0.6667, 0.1667, 0.3587], ["C", 0.8333, 0.5, 0.3587], ["C", 0.0, 0.8333, 0.3587], ["C", 0.0, 0.3333, 0.3587], ["H", 0.1667, 0.6667, 0.3358], ["H", 0.3333, 0.0, 0.3358], ["H", 0.1667, 0.1667, 0.3358], ["H", 0.3333, 0.5, 0.3358], ["H", 0.5, 0.8333, 0.3358], ["H", 0.5, 0.3333, 0.3358], ["H", 0.6667, 0.6667, 0.3358], ["H", 0.8333, 0.0, 0.3358], ["H", 0.6667, 0.1667, 0.3358], ["H", 0.8333, 0.5, 0.3358], ["H", 0.0, 0.8333, 0.3358], ["H", 0.0, 0.3333, 0.3358], ["Si", 0.0077, 0.5026, 0.9985], ["Si", 0.1738, 0.8426, 0.9979], ["Si", 0.0082, 0.0161, 0.9985], ["Si", 0.1716, 0.339, 0.0013], ["Si", 0.3361, 0.6694, 0.9996], ["Si", 0.3379, 0.1713, 0.0022], ["Si", 0.5001, 0.5025, 0.0023], ["Si", 0.6725, 0.8373, 0.9998], ["Si", 0.501, 0.0046, 0.0005], ["Si", 0.6663, 0.3348, 0.0015], ["Si", 0.8268, 0.6614, 0.997], ["Si", 0.8326, 0.1711, 0.0018], ["C", 0.1697, 0.6731, 0.0123], ["C", 0.3346, 0.0023, 0.0148], ["C", 0.1724, 0.1734, 0.0145], ["C", 0.3358, 0.5053, 0.0146], ["C", 0.5034, 0.8369, 0.0121], ["C", 0.5023, 0.3371, 0.0154], ["C", 0.6696, 0.6698, 0.0137], ["C", 0.8374, 0.005, 0.0133], ["C", 0.6656, 0.1689, 0.0145], ["C", 0.8387, 0.5026, 0.0121], ["C", 0.9993, 0.8367, 0.0088], ["C", 0.0026, 0.3363, 0.0139], ["Si", 0.1671, 0.6681, 0.0534], ["Si", 0.3333, 0.9998, 0.0545], ["Si", 0.1674, 0.1677, 0.0545], ["Si", 0.3337, 0.5009, 0.0546], ["Si", 0.5003, 0.8336, 0.0536], ["Si", 0.5002, 0.3337, 0.055], ["Si", 0.6677, 0.6674, 0.0541], ["Si", 0.8343, 0.0007, 0.054], ["Si", 0.666, 0.167, 0.0546], ["Si", 0.8349, 0.501, 0.0535], ["Si", 0.9995, 0.8336, 0.0525], ["Si", 0.0004, 0.3341, 0.0542], ["C", 0.1667, 0.5, 0.0675], ["C", 0.3333, 0.8333, 0.0675], ["C", 0.1667, 1.0, 0.0675], ["C", 0.3333, 0.3333, 0.0675], ["C", 0.5, 0.6667, 0.0675], ["C", 0.5, 0.1667, 0.0675], ["C", 0.6667, 0.5, 0.0675], ["C", 0.8333, 0.8333, 0.0675], ["C", 0.6667, 1.0, 0.0675], ["C", 0.8333, 0.3333, 0.0675], ["C", 0.0, 0.6667, 0.0675], ["C", 0.0, 0.1667, 0.0675], ["Si", 0.1667, 0.5, 0.1082], ["Si", 0.3333, 0.8333, 0.1082], ["Si", 0.1667, 1.0, 0.1082], ["Si", 0.3333, 0.3333, 0.1082], ["Si", 0.5, 0.6667, 0.1082], ["Si", 0.5, 0.1667, 0.1082], ["Si", 0.6667, 0.5, 0.1082], ["Si", 0.8333, 0.8333, 0.1082], ["Si", 0.6667, 1.0, 0.1082], ["Si", 0.8333, 0.3333, 0.1082], ["Si", 0.0, 0.6667, 0.1082], ["Si", 0.0, 0.1667, 0.1082], ["C", 0.1667, 0.6667, 0.1217], ["C", 0.3333, 0.0, 0.1217], ["C", 0.1667, 0.1667, 0.1217], ["C", 0.3333, 0.5, 0.1217], ["C", 0.5, 0.8333, 0.1217], ["C", 0.5, 0.3333, 0.1217], ["C", 0.6667, 0.6667, 0.1217], ["C", 0.8333, 0.0, 0.1217], ["C", 0.6667, 0.1667, 0.1217], ["C", 0.8333, 0.5, 0.1217], ["C", 0.0, 0.8333, 0.1217], ["C", 0.0, 0.3333, 0.1217], ["Si", 0.1667, 0.6667, 0.1623], ["Si", 0.3333, 0.0, 0.1623], ["Si", 0.1667, 0.1667, 0.1623], ["Si", 0.3333, 0.5, 0.1623], ["Si", 0.5, 0.8333, 0.1623], ["Si", 0.5, 0.3333, 0.1623], ["Si", 0.6667, 0.6667, 0.1623], ["Si", 0.8333, 0.0, 0.1623], ["Si", 0.6667, 0.1667, 0.1623], ["Si", 0.8333, 0.5, 0.1623], ["Si", 0.0, 0.8333, 0.1623], ["Si", 0.0, 0.3333, 0.1623], ["C", 1.0, 0.5, 0.1756], ["C", 0.1667, 0.8333, 0.1756], ["C", 0.0, 0.0, 0.1756], ["C", 0.1667, 0.3333, 0.1756], ["C", 0.3333, 0.6667, 0.1756], ["C", 0.3333, 0.1667, 0.1756], ["C", 0.5, 0.5, 0.1756], ["C", 0.6667, 0.8333, 0.1756], ["C", 0.5, 1.0, 0.1756], ["C", 0.6667, 0.3333, 0.1756], ["C", 0.8333, 0.6667, 0.1756], ["C", 0.8333, 0.1667, 0.1756], ["Si", 1.0, 0.5, 0.2163], ["Si", 0.1667, 0.8333, 0.2163], ["Si", 0.0, 0.0, 0.2163], ["Si", 0.1667, 0.3333, 0.2163], ["Si", 0.3333, 0.6667, 0.2163], ["Si", 0.3333, 0.1667, 0.2163], ["Si", 0.5, 0.5, 0.2163], ["Si", 0.6667, 0.8333, 0.2163], ["Si", 0.5, 1.0, 0.2163], ["Si", 0.6667, 0.3333, 0.2163], ["Si", 0.8333, 0.6667, 0.2163], ["Si", 0.8333, 0.1667, 0.2163], ["C", 0.1667, 0.6667, 0.2299], ["C", 0.3333, 0.0, 0.2299], ["C", 0.1667, 0.1667, 0.2299], ["C", 0.3333, 0.5, 0.2299], ["C", 0.5, 0.8333, 0.2299], ["C", 0.5, 0.3333, 0.2299], ["C", 0.6667, 0.6667, 0.2299], ["C", 0.8333, 0.0, 0.2299], ["C", 0.6667, 0.1667, 0.2299], ["C", 0.8333, 0.5, 0.2299], ["C", 0.0, 0.8333, 0.2299], ["C", 0.0, 0.3333, 0.2299], ["H", 0.1667, 0.6667, 0.2529], ["H", 0.3333, 0.0, 0.2529], ["H", 0.1667, 0.1667, 0.2529], ["H", 0.3333, 0.5, 0.2529], ["H", 0.5, 0.8333, 0.2529], ["H", 0.5, 0.3333, 0.2529], ["H", 0.6667, 0.6667, 0.2529], ["H", 0.8333, 0.0, 0.2529], ["H", 0.6667, 0.1667, 0.2529], ["H", 0.8333, 0.5, 0.2529], ["H", 0.0, 0.8333, 0.2529], ["H", 0.0, 0.3333, 0.2529], ["O", 0.4143, 0.9734, 0.8435], ["Si", 0.849, 0.4524, 0.8858], ["O", 0.4396, 0.7277, 0.8317], ["O", 0.9712, 0.6293, 0.6643], ["Ti", 0.7994, 0.1985, 0.9298], ["O", 0.9299, 0.9658, 0.92], ["O", 0.3216, 0.6473, 0.9645], ["Si", 0.9084, 0.3268, 0.767], ["O", 0.6586, 0.8658, 0.6227], ["O", 0.9615, 0.9964, 0.6216], ["O", 0.8457, 0.4261, 0.7548], ["O", 0.9341, 0.3738, 0.6765], ["Si", 0.668, 0.0106, 0.7475], ["O", 0.038, 0.4999, 0.9635], ["Ti", 0.082, 0.057, 0.8031], ["O", 0.6344, 0.408, 0.8201], ["O", 0.6016, 0.1311, 0.8107], ["Si", 0.3389, 0.5542, 0.8285], ["O", 0.2227, 0.0618, 0.8257], ["O", 0.0334, 0.4813, 0.6237], ["O", 0.3376, 0.9222, 0.787], ["O", 0.2089, 0.2034, 0.9153], ["Si", 0.012, 0.8615, 0.743], ["Ti", 0.3969, 0.2508, 0.9041], ["O", 0.5277, 0.0306, 0.74], ["O", 0.5546, 0.4035, 0.921], ["O", 0.2019, 0.4892, 0.9164], ["Si", 0.4569, 0.3423, 0.759], ["O", 0.6397, 0.3061, 0.6239], ["O", 0.9762, 0.9661, 0.7235], ["O", 0.6347, 0.9792, 0.6699], ["Si", 0.0518, 0.1243, 0.9317], ["O", 0.0679, 0.5892, 0.7115], ["O", 0.2452, 0.5204, 0.7992], ["O", 0.2157, 0.171, 0.6881], ["O", 0.3287, 0.8241, 0.6778], ["Ti", 0.2233, 0.7625, 0.7129], ["O", 0.3282, 0.7545, 0.743], ["O", 0.702, 0.991, 0.8511], ["O", 0.1485, 0.3092, 0.622], ["O", 0.857, 0.7001, 0.6245], ["Si", 0.185, 0.5008, 0.9501], ["O", 0.9778, 0.1754, 0.8681], ["O", 0.4757, 0.4465, 0.6803], ["O", 0.883, 0.6935, 0.7442], ["O", 0.4282, 0.4689, 0.8232], ["O", 0.6866, 0.8407, 0.965], ["Si", 0.8666, 0.0156, 0.8541], ["Si", 0.4942, 0.1696, 0.6372], ["O", 0.7971, 0.3579, 0.9154], ["Si", 0.9302, 0.5108, 0.6891], ["O", 0.833, 0.1714, 0.622], ["O", 0.0468, 0.9267, 0.7748], ["Si", 0.5381, 0.4427, 0.8424], ["Ti", 0.0273, 0.0269, 0.6867], ["O", 0.4813, 0.5267, 0.6272], ["O", 0.182, 0.3612, 0.9664], ["O", 0.6253, 0.4726, 0.7542], ["O", 0.6513, 0.3411, 0.9666], ["Ti", 0.3866, 0.0773, 0.8108], ["O", 0.0747, 0.3855, 0.7571], ["Si", 0.7817, 0.5197, 0.74], ["Si", 0.6598, 0.864, 0.6889], ["O", 0.3517, 0.4144, 0.7592], ["Ti", 0.7326, 0.3092, 0.8227], ["O", 0.7835, 0.4842, 0.7057], ["Si", 0.7636, 0.6977, 0.8797], ["Si", 0.4258, 0.8962, 0.7623], ["O", 0.3842, 0.0808, 0.9182], ["Si", 0.3534, 0.0282, 0.9514], ["Ti", 0.455, 0.8462, 0.651], ["O", 0.4234, 0.2274, 0.7848], ["O", 0.2581, 0.4888, 0.6646], ["O", 0.3514, 0.1655, 0.6231], ["O", 0.8903, 0.3368, 0.8016], ["O", 0.849, 0.6066, 0.8865], ["O", 0.0376, 0.0727, 0.9653], ["O", 0.8075, 0.8845, 0.6756], ["O", 0.3428, 0.1611, 0.9672], ["O", 0.0087, 0.4758, 0.8788], ["Si", 0.2074, 0.3923, 0.776], ["O", 0.7836, 0.619, 0.9621], ["O", 0.4889, 0.0158, 0.9652], ["Ti", 0.1011, 0.3758, 0.8833], ["O", 0.1561, 0.8726, 0.7276], ["O", 0.5054, 0.4928, 0.9674], ["O", 0.7512, 0.3381, 0.861], ["O", 0.6734, 0.9029, 0.7228], ["O", 0.8119, 0.175, 0.9675], ["O", 0.4852, 0.1694, 0.671], ["Ti", 0.5384, 0.9286, 0.8296], ["Ti", 0.0698, 0.3696, 0.6511], ["O", 0.2376, 0.4701, 0.8565], ["O", 0.9849, 0.2314, 0.9233], ["O", 0.3528, 0.7097, 0.6234], ["O", 0.4487, 0.3138, 0.8668], ["O", 0.6406, 0.5975, 0.8571], ["O", 0.918, 0.0095, 0.8216], ["O", 0.2074, 0.8779, 0.9627], ["O", 0.1422, 0.8186, 0.6229], ["O", 0.4266, 0.2488, 0.7296], ["O", 0.5177, 0.712, 0.674], ["Si", 0.4282, 0.5379, 0.6601], ["O", 0.5766, 0.9029, 0.7761], ["Ti", 0.8302, 0.0225, 0.643], ["Ti", 0.4049, 0.2601, 0.6924], ["Ti", 0.7382, 0.8753, 0.9273], ["O", 0.4895, 0.0167, 0.6241], ["O", 0.8531, 0.8643, 0.8679], ["O", 0.695, 0.0153, 0.9163], ["O", 0.6807, 0.7069, 0.9086], ["Si", 0.0034, 0.764, 0.6448], ["O", 0.9766, 0.1573, 0.6678], ["Si", 0.6303, 0.47, 0.9519], ["O", 0.139, 0.2354, 0.791], ["O", 0.8138, 0.158, 0.7548], ["O", 0.0535, 0.8974, 0.6666]]}, "structure_after_r2scan": {"lattice_angstrom": [[9.228, 5.328, 0.0], [-9.228, 5.328, 0.0], [0.0, 0.0, 46.558]], "sites_fractional": [["Si", 0.0052, 0.494, 0.5898], ["Si", 0.1596, 0.8276, 0.588], ["Si", 0.9923, 0.9973, 0.5872], ["Si", 0.1609, 0.3264, 0.5876], ["Si", 0.3321, 0.6695, 0.5884], ["Si", 0.3305, 0.1645, 0.588], ["Si", 0.4928, 0.5021, 0.5917], ["Si", 0.6634, 0.8369, 0.5885], ["Si", 0.4963, 0.9985, 0.587], ["Si", 0.6622, 0.3307, 0.5891], ["Si", 0.8347, 0.6694, 0.59], ["Si", 0.832, 0.1666, 0.5871], ["C", 0.1646, 0.6646, 0.575], ["C", 0.3287, 0.9963, 0.575], ["C", 0.1645, 0.1621, 0.5748], ["C", 0.3293, 0.4995, 0.5762], ["C", 0.4975, 0.8339, 0.5743], ["C", 0.4974, 0.3366, 0.5762], ["C", 0.6639, 0.6661, 0.5776], ["C", 0.8288, 0.9995, 0.5735], ["C", 0.6635, 0.1659, 0.5749], ["C", 0.8337, 0.4985, 0.578], ["C", 0.997, 0.8325, 0.5745], ["C", 0.9976, 0.3299, 0.5737], ["Si", 0.1662, 0.6658, 0.5346], ["Si", 0.3321, 0.9989, 0.5344], ["Si", 0.1663, 0.1655, 0.5344], ["Si", 0.3328, 0.5, 0.5351], ["Si", 0.4997, 0.8337, 0.5341], ["Si", 0.4996, 0.3349, 0.5352], ["Si", 0.6661, 0.6662, 0.5356], ["Si", 0.8324, 0.9998, 0.5339], ["Si", 0.6662, 0.1664, 0.5344], ["Si", 0.8336, 0.4996, 0.5357], ["Si", 0.9994, 0.8331, 0.5344], ["Si", 0.9996, 0.3329, 0.5341], ["C", 0.1667, 0.5, 0.5211], ["C", 0.3333, 0.8333, 0.5211], ["C", 0.1667, 1.0, 0.5211], ["C", 0.3333, 0.3333, 0.5211], ["C", 0.5, 0.6667, 0.5211], ["C", 0.5, 0.1667, 0.5211], ["C", 0.6667, 0.5, 0.5211], ["C", 0.8333, 0.8333, 0.5211], ["C", 0.6667, 1.0, 0.5211], ["C", 0.8333, 0.3333, 0.5211], ["C", 0.0, 0.6667, 0.5211], ["C", 0.0, 0.1667, 0.5211], ["Si", 0.1667, 0.5, 0.4804], ["Si", 0.3333, 0.8333, 0.4804], ["Si", 0.1667, 1.0, 0.4804], ["Si", 0.3333, 0.3333, 0.4804], ["Si", 0.5, 0.6667, 0.4804], ["Si", 0.5, 0.1667, 0.4804], ["Si", 0.6667, 0.5, 0.4804], ["Si", 0.8333, 0.8333, 0.4804], ["Si", 0.6667, 1.0, 0.4804], ["Si", 0.8333, 0.3333, 0.4804], ["Si", 0.0, 0.6667, 0.4804], ["Si", 0.0, 0.1667, 0.4804], ["C", 0.1667, 0.6667, 0.4669], ["C", 0.3333, 0.0, 0.4669], ["C", 0.1667, 0.1667, 0.4669], ["C", 0.3333, 0.5, 0.4669], ["C", 0.5, 0.8333, 0.4669], ["C", 0.5, 0.3333, 0.4669], ["C", 0.6667, 0.6667, 0.4669], ["C", 0.8333, 0.0, 0.4669], ["C", 0.6667, 0.1667, 0.4669], ["C", 0.8333, 0.5, 0.4669], ["C", 0.0, 0.8333, 0.4669], ["C", 0.0, 0.3333, 0.4669], ["Si", 0.1667, 0.6667, 0.4264], ["Si", 0.3333, 0.0, 0.4264], ["Si", 0.1667, 0.1667, 0.4264], ["Si", 0.3333, 0.5, 0.4264], ["Si", 0.5, 0.8333, 0.4264], ["Si", 0.5, 0.3333, 0.4264], ["Si", 0.6667, 0.6667, 0.4264], ["Si", 0.8333, 0.0, 0.4264], ["Si", 0.6667, 0.1667, 0.4264], ["Si", 0.8333, 0.5, 0.4264], ["Si", 0.0, 0.8333, 0.4264], ["Si", 0.0, 0.3333, 0.4264], ["C", 1.0, 0.5, 0.413], ["C", 0.1667, 0.8333, 0.413], ["C", 0.0, 0.0, 0.413], ["C", 0.1667, 0.3333, 0.413], ["C", 0.3333, 0.6667, 0.413], ["C", 0.3333, 0.1667, 0.413], ["C", 0.5, 0.5, 0.413], ["C", 0.6667, 0.8333, 0.413], ["C", 0.5, 1.0, 0.413], ["C", 0.6667, 0.3333, 0.413], ["C", 0.8333, 0.6667, 0.413], ["C", 0.8333, 0.1667, 0.413], ["Si", 1.0, 0.5, 0.3723], ["Si", 0.1667, 0.8333, 0.3723], ["Si", 0.0, 0.0, 0.3723], ["Si", 0.1667, 0.3333, 0.3723], ["Si", 0.3333, 0.6667, 0.3723], ["Si", 0.3333, 0.1667, 0.3723], ["Si", 0.5, 0.5, 0.3723], ["Si", 0.6667, 0.8333, 0.3723], ["Si", 0.5, 1.0, 0.3723], ["Si", 0.6667, 0.3333, 0.3723], ["Si", 0.8333, 0.6667, 0.3723], ["Si", 0.8333, 0.1667, 0.3723], ["C", 0.1667, 0.6667, 0.3587], ["C", 0.3333, 0.0, 0.3587], ["C", 0.1667, 0.1667, 0.3587], ["C", 0.3333, 0.5, 0.3587], ["C", 0.5, 0.8333, 0.3587], ["C", 0.5, 0.3333, 0.3587], ["C", 0.6667, 0.6667, 0.3587], ["C", 0.8333, 0.0, 0.3587], ["C", 0.6667, 0.1667, 0.3587], ["C", 0.8333, 0.5, 0.3587], ["C", 0.0, 0.8333, 0.3587], ["C", 0.0, 0.3333, 0.3587], ["H", 0.1667, 0.6667, 0.3358], ["H", 0.3333, 0.0, 0.3358], ["H", 0.1667, 0.1667, 0.3358], ["H", 0.3333, 0.5, 0.3358], ["H", 0.5, 0.8333, 0.3358], ["H", 0.5, 0.3333, 0.3358], ["H", 0.6667, 0.6667, 0.3358], ["H", 0.8333, 0.0, 0.3358], ["H", 0.6667, 0.1667, 0.3358], ["H", 0.8333, 0.5, 0.3358], ["H", 0.0, 0.8333, 0.3358], ["H", 0.0, 0.3333, 0.3358], ["Si", 0.0066, 0.4992, 0.9986], ["Si", 0.173, 0.8383, 0.9982], ["Si", 0.0076, 0.0113, 0.9988], ["Si", 0.1704, 0.3351, 0.0013], ["Si", 0.3347, 0.6652, 0.9991], ["Si", 0.3377, 0.1679, 0.002], ["Si", 0.4996, 0.499, 0.0019], ["Si", 0.6729, 0.8334, 0.9998], ["Si", 0.5016, 0.0013, 0.0007], ["Si", 0.6666, 0.3323, 0.0015], ["Si", 0.8264, 0.658, 0.9971], ["Si", 0.8325, 0.167, 0.0017], ["C", 0.1693, 0.6697, 0.0123], ["C", 0.3348, 0.9995, 0.0147], ["C", 0.1721, 0.17, 0.0143], ["C", 0.3355, 0.5019, 0.0144], ["C", 0.5032, 0.8333, 0.0118], ["C", 0.5016, 0.3339, 0.0152], ["C", 0.6686, 0.6662, 0.0137], ["C", 0.8372, 0.0016, 0.0133], ["C", 0.6662, 0.1665, 0.0143], ["C", 0.8385, 0.5, 0.0122], ["C", 0.999, 0.8333, 0.0089], ["C", 0.0015, 0.3329, 0.0138], ["Si", 0.167, 0.6675, 0.0534], ["Si", 0.3334, 0.9995, 0.0545], ["Si", 0.1676, 0.1674, 0.0544], ["Si", 0.3338, 0.5005, 0.0544], ["Si", 0.5001, 0.8328, 0.0535], ["Si", 0.4999, 0.3331, 0.0548], ["Si", 0.6674, 0.6667, 0.054], ["Si", 0.8343, 0.0001, 0.0539], ["Si", 0.6661, 0.1666, 0.0545], ["Si", 0.8349, 0.5005, 0.0534], ["Si", 0.9992, 0.8327, 0.0526], ["Si", 0.0, 0.3334, 0.0542], ["C", 0.1667, 0.5, 0.0675], ["C", 0.3333, 0.8333, 0.0675], ["C", 0.1667, 1.0, 0.0675], ["C", 0.3333, 0.3333, 0.0675], ["C", 0.5, 0.6667, 0.0675], ["C", 0.5, 0.1667, 0.0675], ["C", 0.6667, 0.5, 0.0675], ["C", 0.8333, 0.8333, 0.0675], ["C", 0.6667, 1.0, 0.0675], ["C", 0.8333, 0.3333, 0.0675], ["C", 0.0, 0.6667, 0.0675], ["C", 0.0, 0.1667, 0.0675], ["Si", 0.1667, 0.5, 0.1082], ["Si", 0.3333, 0.8333, 0.1082], ["Si", 0.1667, 1.0, 0.1082], ["Si", 0.3333, 0.3333, 0.1082], ["Si", 0.5, 0.6667, 0.1082], ["Si", 0.5, 0.1667, 0.1082], ["Si", 0.6667, 0.5, 0.1082], ["Si", 0.8333, 0.8333, 0.1082], ["Si", 0.6667, 1.0, 0.1082], ["Si", 0.8333, 0.3333, 0.1082], ["Si", 0.0, 0.6667, 0.1082], ["Si", 0.0, 0.1667, 0.1082], ["C", 0.1667, 0.6667, 0.1217], ["C", 0.3333, 0.0, 0.1217], ["C", 0.1667, 0.1667, 0.1217], ["C", 0.3333, 0.5, 0.1217], ["C", 0.5, 0.8333, 0.1217], ["C", 0.5, 0.3333, 0.1217], ["C", 0.6667, 0.6667, 0.1217], ["C", 0.8333, 0.0, 0.1217], ["C", 0.6667, 0.1667, 0.1217], ["C", 0.8333, 0.5, 0.1217], ["C", 0.0, 0.8333, 0.1217], ["C", 0.0, 0.3333, 0.1217], ["Si", 0.1667, 0.6667, 0.1623], ["Si", 0.3333, 0.0, 0.1623], ["Si", 0.1667, 0.1667, 0.1623], ["Si", 0.3333, 0.5, 0.1623], ["Si", 0.5, 0.8333, 0.1623], ["Si", 0.5, 0.3333, 0.1623], ["Si", 0.6667, 0.6667, 0.1623], ["Si", 0.8333, 0.0, 0.1623], ["Si", 0.6667, 0.1667, 0.1623], ["Si", 0.8333, 0.5, 0.1623], ["Si", 0.0, 0.8333, 0.1623], ["Si", 0.0, 0.3333, 0.1623], ["C", 1.0, 0.5, 0.1756], ["C", 0.1667, 0.8333, 0.1756], ["C", 0.0, 0.0, 0.1756], ["C", 0.1667, 0.3333, 0.1756], ["C", 0.3333, 0.6667, 0.1756], ["C", 0.3333, 0.1667, 0.1756], ["C", 0.5, 0.5, 0.1756], ["C", 0.6667, 0.8333, 0.1756], ["C", 0.5, 1.0, 0.1756], ["C", 0.6667, 0.3333, 0.1756], ["C", 0.8333, 0.6667, 0.1756], ["C", 0.8333, 0.1667, 0.1756], ["Si", 1.0, 0.5, 0.2163], ["Si", 0.1667, 0.8333, 0.2163], ["Si", 0.0, 0.0, 0.2163], ["Si", 0.1667, 0.3333, 0.2163], ["Si", 0.3333, 0.6667, 0.2163], ["Si", 0.3333, 0.1667, 0.2163], ["Si", 0.5, 0.5, 0.2163], ["Si", 0.6667, 0.8333, 0.2163], ["Si", 0.5, 1.0, 0.2163], ["Si", 0.6667, 0.3333, 0.2163], ["Si", 0.8333, 0.6667, 0.2163], ["Si", 0.8333, 0.1667, 0.2163], ["C", 0.1667, 0.6667, 0.2299], ["C", 0.3333, 0.0, 0.2299], ["C", 0.1667, 0.1667, 0.2299], ["C", 0.3333, 0.5, 0.2299], ["C", 0.5, 0.8333, 0.2299], ["C", 0.5, 0.3333, 0.2299], ["C", 0.6667, 0.6667, 0.2299], ["C", 0.8333, 0.0, 0.2299], ["C", 0.6667, 0.1667, 0.2299], ["C", 0.8333, 0.5, 0.2299], ["C", 0.0, 0.8333, 0.2299], ["C", 0.0, 0.3333, 0.2299], ["H", 0.1667, 0.6667, 0.2529], ["H", 0.3333, 0.0, 0.2529], ["H", 0.1667, 0.1667, 0.2529], ["H", 0.3333, 0.5, 0.2529], ["H", 0.5, 0.8333, 0.2529], ["H", 0.5, 0.3333, 0.2529], ["H", 0.6667, 0.6667, 0.2529], ["H", 0.8333, 0.0, 0.2529], ["H", 0.6667, 0.1667, 0.2529], ["H", 0.8333, 0.5, 0.2529], ["H", 0.0, 0.8333, 0.2529], ["H", 0.0, 0.3333, 0.2529], ["O", 0.4144, 0.9318, 0.8433], ["Si", 0.8436, 0.4149, 0.885], ["O", 0.4429, 0.6903, 0.8321], ["O", 0.9707, 0.6227, 0.6662], ["Ti", 0.794, 0.1692, 0.9294], ["O", 0.9355, 0.9433, 0.9201], ["O", 0.3178, 0.6398, 0.964], ["Si", 0.9079, 0.2892, 0.7673], ["O", 0.6561, 0.8613, 0.623], ["O", 0.9603, 0.9874, 0.6216], ["O", 0.848, 0.3878, 0.7538], ["O", 0.9202, 0.3549, 0.674], ["Si", 0.6638, 0.9746, 0.7481], ["O", 0.0353, 0.4946, 0.9635], ["Ti", 0.0828, 0.0198, 0.8042], ["O", 0.6362, 0.3751, 0.8206], ["O", 0.5984, 0.093, 0.8106], ["Si", 0.3388, 0.5169, 0.8293], ["O", 0.2201, 0.0175, 0.8269], ["O", 0.0356, 0.4784, 0.6236], ["O", 0.3324, 0.8789, 0.7874], ["O", 0.2084, 0.19, 0.9148], ["Si", 0.0125, 0.8273, 0.7432], ["Ti", 0.3982, 0.2348, 0.9048], ["O", 0.523, 0.9944, 0.7411], ["O", 0.5543, 0.3901, 0.9211], ["O", 0.1908, 0.472, 0.9164], ["Si", 0.4591, 0.3061, 0.7603], ["O", 0.6356, 0.2993, 0.6241], ["O", 0.9672, 0.9239, 0.7236], ["O", 0.6345, 0.9634, 0.671], ["Si", 0.0514, 0.1051, 0.9314], ["O", 0.0652, 0.5572, 0.7107], ["O", 0.2436, 0.4842, 0.8002], ["O", 0.209, 0.1535, 0.6922], ["O", 0.3285, 0.805, 0.6778], ["Ti", 0.2229, 0.7297, 0.7122], ["O", 0.3264, 0.7165, 0.7423], ["O", 0.7032, 0.9567, 0.8513], ["O", 0.1451, 0.2998, 0.6217], ["O", 0.8575, 0.6899, 0.625], ["Si", 0.18, 0.4923, 0.9501], ["O", 0.9794, 0.1404, 0.8683], ["O", 0.4658, 0.4265, 0.6806], ["O", 0.8879, 0.6587, 0.7472], ["O", 0.4268, 0.4311, 0.8235], ["O", 0.6905, 0.8319, 0.965], ["Si", 0.868, 0.9813, 0.8546], ["Si", 0.4903, 0.1615, 0.6371], ["O", 0.7926, 0.3287, 0.9154], ["Si", 0.9254, 0.4922, 0.6887], ["O", 0.8372, 0.1671, 0.6225], ["O", 0.0547, 0.8996, 0.7746], ["Si", 0.5393, 0.4098, 0.8427], ["Ti", 0.0224, 0.0072, 0.6879], ["O", 0.4767, 0.5123, 0.6272], ["O", 0.1779, 0.3538, 0.9664], ["O", 0.6289, 0.4362, 0.757], ["O", 0.6525, 0.338, 0.9666], ["Ti", 0.3828, 0.0343, 0.8114], ["O", 0.0744, 0.3431, 0.7581], ["Si", 0.7835, 0.4864, 0.7416], ["Si", 0.658, 0.843, 0.6883], ["O", 0.3522, 0.3767, 0.7609], ["Ti", 0.729, 0.2705, 0.8229], ["O", 0.7811, 0.4625, 0.7067], ["Si", 0.7628, 0.6638, 0.8801], ["Si", 0.4208, 0.8553, 0.7624], ["O", 0.3824, 0.0648, 0.9183], ["Si", 0.3526, 0.0187, 0.9519], ["Ti", 0.4564, 0.8372, 0.6504], ["O", 0.4219, 0.1868, 0.7855], ["O", 0.2533, 0.4757, 0.6647], ["O", 0.3487, 0.1591, 0.6231], ["O", 0.8876, 0.2997, 0.8018], ["O", 0.8471, 0.5706, 0.8854], ["O", 0.0358, 0.0625, 0.9652], ["O", 0.8071, 0.8684, 0.6749], ["O", 0.3429, 0.1539, 0.9668], ["O", 0.0003, 0.4344, 0.8765], ["Si", 0.2076, 0.3545, 0.7775], ["O", 0.7836, 0.615, 0.9621], ["O", 0.4902, 0.0102, 0.9653], ["Ti", 0.0997, 0.3444, 0.8842], ["O", 0.1559, 0.8389, 0.7275], ["O", 0.5052, 0.4879, 0.9669], ["O", 0.7407, 0.2941, 0.8615], ["O", 0.6697, 0.8715, 0.7227], ["O", 0.8107, 0.1622, 0.9671], ["O", 0.4776, 0.1535, 0.6709], ["Ti", 0.5407, 0.89, 0.8293], ["Ti", 0.0657, 0.36, 0.65], ["O", 0.2414, 0.4375, 0.8579], ["O", 0.9815, 0.2081, 0.9224], ["O", 0.3529, 0.701, 0.6232], ["O", 0.45, 0.2815, 0.8672], ["O", 0.6372, 0.565, 0.8578], ["O", 0.9155, 0.9687, 0.822], ["O", 0.2066, 0.8704, 0.9629], ["O", 0.1411, 0.8077, 0.623], ["O", 0.4328, 0.2219, 0.7299], ["O", 0.5163, 0.6946, 0.6733], ["Si", 0.4227, 0.521, 0.6601], ["O", 0.5726, 0.8638, 0.7763], ["Ti", 0.8325, 0.0158, 0.6432], ["Ti", 0.3994, 0.2415, 0.6934], ["Ti", 0.7431, 0.8493, 0.9275], ["O", 0.4881, 0.0097, 0.6243], ["O", 0.854, 0.8305, 0.8687], ["O", 0.6981, 0.9858, 0.9155], ["O", 0.6863, 0.6766, 0.9097], ["Si", 0.0035, 0.7531, 0.6449], ["O", 0.9757, 0.1422, 0.6687], ["Si", 0.6306, 0.4653, 0.9517], ["O", 0.1423, 0.2018, 0.794], ["O", 0.8108, 0.1198, 0.7557], ["O", 0.0574, 0.8908, 0.666]]}, "definitions": "The barrier for holes is the channel's valence edge less the insulator's, and that for electrons is the insulator's conduction edge less the channel's. By our own rule, the glass's valence edge passes over one filled level for every 20 anions, which in oxides usually puts it 0.2 to 0.7 eV under the highest, and with nitrogen can put it further. Its conduction edge passes over up to as many empty levels that are spread over fewer than ten atoms.", "run_times": ["r²SCAN and HSE06 on the channel's crystal (8 atoms): 8 s on 16 vCPUs (Intel Xeon).", "melt, quench and vibrations of the glass with PET-MAD, 6 runs (111 atoms): 844 to 1,694 s each on 4 vCPUs (AMD EPYC, Intel Xeon).", "r²SCAN relaxation of the glass in the DFT code, 6 runs (111 atoms): 128 to 650 s each on 16 vCPUs (AMD EPYC).", "levels of the glass in the DFT code, once with HSE06 and twice with dielectric-dependent PBE0, 6 runs (111 atoms): 292 to 588 s each on 16 vCPUs (AMD EPYC, Intel Xeon).", "melt and quench of the insulator on the channel with PET-MAD, 10 runs (285 atoms): 704 to 1,877 s each on 16 vCPUs (AMD EPYC, Intel Xeon).", "r²SCAN relaxation of the stack in the DFT code, 10 runs (381 atoms): 208 to 591 s each on 16 vCPUs (AMD EPYC, Intel Xeon)."]}